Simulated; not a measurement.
{"formula": "Nb0.25Zr0.75B2", "space_group": "P6/mmm", "property": "random alloy", "of": {"alloy": "Nb1-xZrxB2", "x": 0.75}, "method": {"name": "r²SCAN on a special quasirandom cell of 60 atoms, at 0 K and without the entropy of mixing", "program": "The DFT code, and icet 4.0 for the arrangement", "known_error": "We have no test on such alloys, and in our tests on eight alloys of two metals, the mixing energy missed the measured or fitted one by 17 meV per atom on average, and by 48 in Cu–Au."}, "notes": ["Neither end member was found to have moments, and the cell was calculated without spin.", "The distances are means over each shared site's 12 nearest atoms.", "Our list of phases has no other structure of this formula, so none was compared."], "structure": {"cell": {"a": 3.147, "c": 3.497}, "sites": [[{"Nb": 0.25, "Zr": 0.75}, "1a", 0, 0, 0], ["B", "2d", "1/3", "2/3", 0.5]], "relaxed_in": "r²SCAN", "starting_structure": "one between the relaxed NbB2 and ZrB2, both begun in the structure of NbB2, which is a calculated one from the Materials Project"}, "values": {"mixing_energy_meV_per_atom": 1.2, "interaction_parameter_eV_per_shared_site": 0.019, "formation_energy_eV_per_atom": -0.984, "density_g_per_cm3": 6.27, "volume_Å3_per_atom": 10.0, "volume_above_vegards_law_percent": -0.2, "mean_nearest_neighbour_distances_Å": {"Nb–B": 2.51, "Zr–B": 2.53}}, "ground_state": {"method": "r²SCAN", "program": "dft", "energy_above_hull_meV_per_atom": 4}, "notes_on_the_results": {"notes": ["The mixing energy takes the end members on the cell's own k-points, and would be 1.1 meV per atom with them on their usual meshes. In our tests on small cells of metals, the k-points left errors of up to 4 meV per atom in the mixing energy.", "The structure is the supercell's average, in NbB2's symmetry, and the atoms lie up to 0.03 Å from its sites. A learned potential took the relaxation's first steps, and DFT finished it.", "The formation energy is relative to bcc Nb, ω-Zr (lower in r²SCAN than its usual form) and α-rhombohedral B."]}, "run_times": {"this_property": ["r²SCAN single point, 10 runs (3 atoms): from 2 s (11×11×11 k-mesh, light settings) to 33 s (3,600 k-points) on 4 vCPUs (AMD EPYC), summing to 87 s.", "r²SCAN single point (60 atoms, 180 k-points): 2.8 min on 16 vCPUs (AMD EPYC).", "r²SCAN relaxation, 4 runs (3 atoms): from 4 s (1,584 k-points, 6 steps) to 19 s (8,379 k-points, 6 steps) on 4 vCPUs (AMD EPYC), summing to 39 s.", "r²SCAN relaxation (60 atoms, 4×4×4 k-mesh, 4 steps): 79 s on 16 vCPUs (AMD EPYC).", "r²SCAN single point with band energies, 2 runs (3 atoms): 6 s (2,028 k-points, bands at 540 k-points) and 7 s (1,584 k-points, bands at 500 k-points) on 4 vCPUs (AMD EPYC).", "The learned potential PET-MAD, first guess at the structure, which DFT may not use (3 atoms): 11 s on 4 vCPUs (Intel Xeon).", "The learned potential PET-MAD, relaxations of the shaken end members, with the choice of their supercell (60 atoms): 20 s on 4 vCPUs (Intel Xeon).", "icet and the learned potential PET-MAD, search for a special quasirandom structure, and its relaxation to start DFT from (60 atoms): 20 s on 4 vCPUs (Intel Xeon).", "Together these used 78 vCPU-minutes.", "Its runs, timed or not, include those on its pure end members."]}}